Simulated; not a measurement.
{"formula": "La6Sb5Se", "space_group": "C2/m", "property": "electric field gradients and quadrupole couplings", "method": {"name": "r²SCAN+rVV10", "program": "dft", "known_error": "In our tests on 74 crystals, 83 quadrupole couplings of various elements lay typically 10% from the measured ones, and within 25% four times in five, though small ones can be far off."}, "notes": ["The gradients are for atoms at rest. Vzz is the tensor's principal value of largest size. A coupling is the size of eQVzz/h, for the isotope's tabulated quadrupole moment Q (Stone, IAEA, INDC(NDS)-0833, 2021). A site's number counts its element's sites in the structure's order.", "Spin–orbit coupling is left out, which can move the gradients at and beside Sb. In our tests it moved some heavy elements' by next to nothing, and Bi's in Bi₂Se₃ by over half."], "caution": "Some of these results are doubtful; see the notes after them.", "structure": {"cell": {"a": 7.915, "b": 13.693, "c": 7.913, "beta": 109.44}, "sites": [["La", "4i", 0.2538, 0, 0.7492], ["La", "8j", 0.247, 0.3355, 0.7475], ["Sb", "2a", 0, 0, 0], ["Sb", "4g", 0, 0.3316, 0], ["Sb", "4h", 0, 0.1665, 0.5], ["Se", "2d", 0, 0.5, 0.5]], "relaxed_in": "r²SCAN+rVV10", "starting_structure": "a calculated one from the Alexandria database"}, "values": {"sites": {"La1": {"Vzz_1e21_V_per_m2": 4.6, "asymmetry": 0.0, "isotope": "139La", "quadrupole_coupling_size_MHz": 22.9, "highest_NQR_line_MHz": 4.92}, "La2": {"Vzz_1e21_V_per_m2": 4.49, "asymmetry": 0.01, "isotope": "139La", "quadrupole_coupling_size_MHz": 22.4, "highest_NQR_line_MHz": 4.8}, "Sb1": {"Vzz_1e21_V_per_m2": 0.97, "asymmetry": 0.51, "Vzz_axis": "at 44° to its shortest bond (to La)", "isotope": "121Sb", "quadrupole_coupling_size_MHz": 12.8, "highest_NQR_line_MHz": 3.66}, "Sb2": {"Vzz_1e21_V_per_m2": 0.76, "asymmetry": 0.71, "Vzz_axis": "along c", "isotope": "121Sb", "quadrupole_coupling_size_MHz": 9.96, "highest_NQR_line_MHz": 2.76}, "Sb3": {"Vzz_1e21_V_per_m2": -0.94, "asymmetry": 0.07, "Vzz_axis": "at 54° to its shortest bond (to La)", "isotope": "121Sb", "quadrupole_coupling_size_MHz": 12.3, "highest_NQR_line_MHz": 3.7}, "Se": {"Vzz_1e21_V_per_m2": 0.16, "asymmetry": 0.84}}}, "ground_state": {"method": "r²SCAN+rVV10", "program": "dft", "energy_above_hull_meV_per_atom": 0, "magnetic_order": "none"}, "notes_on_the_results": {"notes": ["At Sb1, a coarser mesh of k-points changes the gradient by 12%.", "At Sb2, a coarser mesh of k-points changes the gradient by 7%.", "At Sb3, a coarser mesh of k-points changes the gradient by 8%.", "By Löwdin's projections, Sb1's p orbital along the axis of Vzz holds 1.30 electrons, and the two across it 1.30 each on average; Sb2's p orbital along the axis of Vzz holds 1.30 electrons, and the two across it 1.30 each on average; Sb3's p orbital along the axis of Vzz holds 1.30 electrons, and the two across it 1.30 each on average. These counts move charge from anions to cations, so they compare only between sites with like neighbours, and to about 0.03 electron. In our tests an imbalance of under 0.2 electron followed the gradient poorly.", "At La1, La2 and Se, a coarser mesh of k-points may change the gradient by up to a quarter, or by 0.04 × 10²¹ V/m² where it is small.", "Where the asymmetry is near 1, Vzz's sign and axis say little."]}, "run_times": {"this_property": ["r²SCAN+rVV10 single point with electric field gradients, 2 runs (12 atoms): 25 s (240 k-points) and 40 s (8×8×8 k-mesh) on 16 vCPUs (AMD EPYC).", "r²SCAN+rVV10 single point (12 atoms, 240 k-points): 38 s on 16 vCPUs (AMD EPYC).", "Together these used 27 vCPU-minutes."]}}